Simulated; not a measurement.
{"formula": "La2Pt3Zn4Ga", "space_group": "P-4m2", "property": "optical response and colour of a metal", "method": {"name": "r²SCAN", "program": "dft", "known_error": "In our tests on 21 metals, its reflectance near 633 nm missed the measured one by 4 percentage points in the median, but by 19 to 28 in copper, TiN and AuAl₂, and in an earlier test by 38 in VN."}, "notes": ["The spectrum is that of independent particles, without local fields or spin–orbit coupling. The free electrons' damping isn't calculated, but taken as 0.1 eV. The transitions between bands are smeared by 0.1 eV, and their lifetimes, which would smooth peaks and dips, are left out.", "A reflectance is a flat surface's at normal incidence, and the colour is that of its mirror reflection in daylight. They and ε are means over polarisations. The film is free-standing and has that mean ε, and the sunlight is AM1.5G. The sphere is far smaller than the wavelength, and a value for a range is a mean over photon energy.", "r²SCAN misplaces the f levels of La, so the transitions from or to them are unreliable.", "The lowest plasmon is taken as the first energy at which ε₁ rises through zero with an ε₂ under 2, or under 5 if that zero is sharp. The strongest peak of energy loss can lie far higher. Over 8 eV ε₁ often grazes zero, so the plasmon can be many eV wide, and another zero could have counted. Its energy hasn't been tested against measurement."], "structure": {"cell": {"a": 4.168, "c": 11.114}, "sites": [["La", "2g", 0, 0.5, 0.2507], ["Pt", "1a", 0, 0, 0], ["Pt", "2g", 0, 0.5, 0.6373], ["Zn", "1c", 0.5, 0.5, 0.5], ["Zn", "1d", 0, 0, 0.5], ["Zn", "2g", 0, 0.5, 0.8673], ["Ga", "1b", 0.5, 0.5, 0]], "relaxed_in": "r²SCAN", "starting_structure": "a calculated one from the Alexandria database"}, "values": {"unscreened_plasma_energy_of_free_electrons_eV": 4.46, "least_unscreened_plasma_energy_over_polarisations_eV": 2.83, "polarisation_of_plasmon_and_onset": "across c", "lowest_plasmon_eV": 13.19, "interband_onset_eV": null, "reflectance_percent": {"450 nm": 45, "550 nm": 52, "633 nm": 61, "650 nm": 61}, "permittivity_at_633_nm": {"ε1": -7.1, "ε2": 15}, "interband_ε2": {"0.5 eV": 88, "0.75 eV": 47, "1 eV": 36, "1.25 eV": 30, "1.5 eV": 23, "2 eV": 14, "3 eV": 12, "5 eV": 6.0}, "plasmonic_quality_−ε1/ε2_at_633_nm": 0.47, "colour_CIELAB": {"L*": 78, "a*": 4, "b*": 8, "C*": 9}, "sunlight_absorbed_by_an_opaque_piece_percent": 37, "daylight_through_a_10_nm_film_percent": 33, "width_of_hyperbolic_range_eV": 0.0, "absorption_of_a_small_sphere_in_water_um2_per_um3": {"400 to 700 nm": 20, "700 to 1350 nm": 4.9}, "mean_interband_ε2_from_800_to_2500_nm": 40}, "ground_state": {"method": "r²SCAN", "program": "dft", "energy_above_hull_meV_per_atom": 58, "magnetic_order": "none"}, "notes_on_the_results": {"notes": ["The free electrons' plasma energy is 4.46 eV (5.1 across c and 2.8 along c). The plasmon is given for light polarised across c, where the crystal conducts best. With the transitions between bands, the lowest plasmon lies at 13.19 eV, where that polarisation's ε₁ rises through zero and ε₂, with the free electrons' part, is 1.0.", "For light polarised across c, the ε₂ of the transitions between bands is already over 1 at 0.3 eV, the lowest energy that is looked at, so no onset is given. A clear window, in which it stays under 1 just above the plasmon, is looked for only where the plasmon lies under 5 eV.", "The absorption of a small sphere of it in water has no strong, clear peak between 0.5 and 5 eV, but rises to 81 μm² per μm³ by 5 eV. The sphere's plasmon needs ε₁ near −3.5 and a small ε₂.", "From 2.62 eV to 3.60 eV, ε₁ is negative for one polarisation and positive for another, and that is the widest of several such stretches. But to count as hyperbolic it has to be larger in size than ε₂ in both, and no such range is 0.05 eV wide. Within that stretch it comes nearest at 3.19 eV, where ε is −2.4 + 10i across c and 2.7 + 12i along c."]}, "run_times": {"this_property": ["r²SCAN single point with independent-particle optics (10 atoms, 324 k-points, 162-point k-mesh for the optics, 170 bands, k·p interpolation between the k-points): 4.3 min on 4 vCPUs (Intel Xeon)."]}}